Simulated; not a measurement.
{"formula": "CoAs3", "space_group": "Im-3", "property": "point defect", "of": {"defect": "O on As's site"}, "method": {"name": "r²SCAN supercell at one k-point, searched from several starting structures in PBEsol, corrected for its size, and set against HSE06's band edges", "program": "VASP 6.6.1, with our DFT code for the band edges and the permittivity, and pydefect 0.10.1 for the correction"}, "notes": ["Charges from +1 to −3 were calculated, in a supercell of 64 atoms whose images lie 11.6 Å apart. There, at one mean-value k-point, away from Γ, VASP relaxed 19 defect structures with PBEsol, and then, with r²SCAN, the best at each charge that the defect held. A relaxation stops, often at its first step in the second functional, once it is predicted to gain under 4 meV more in the first or 8 meV in the second, and that gain is counted. One that runs out of steps may have up to 50 meV left. The size correction (after Kumagai and Oba) uses a static permittivity of 24, from our DFT code's perturbation theory with r²SCAN. That functional gives this crystal a direct gap of only 0.18 eV, so the permittivity is a rough one, from a coarse k-mesh that avoids the points of high symmetry.", "O₂ is taken as no richer than at 1000 K and 1 bar, and all else is at 0 K."], "caution": "Some of these results are doubtful; see the notes after them.", "structure": {"cell": {"a": 8.2}, "sites": [["Co", "8c", 0.25, 0.25, 0.25], ["As", "24g", 0, 0.1507, 0.3417]], "relaxed_in": "r²SCAN", "starting_structure": "a measured one from the Crystallography Open Database"}, "values": {"host_band_gap_eV": 0.61, "stable_charges": [0, -1], "further_charges_may_be_stable": true, "transition_levels": [{"charges": "0/-1", "above_valence_band_eV": 0.45, "below_conduction_band_eV": 0.15}], "formation_energy_with_fermi_level_at_valence_band_top_eV": {"+1": 2.33, "0": 2.02, "-1": 2.48}, "formation_energy_with_fermi_level_in_mid_gap_eV": 2.02, "growth_for_these_energies": {"favours_the_defect": "most", "chemical_potentials_from_elements_at_0_K_eV": {"O": -1.98, "As": -0.2}, "in_equilibrium_with": ["solid As₂O₃ from the Materials Project", "solid Co₃O₄ from the Materials Project"]}, "unpaired_electrons": {"0": 1, "-1": 2}}, "ground_state": {"method": "r²SCAN", "program": "our DFT code", "energy_above_hull_meV_per_atom": 0, "magnetic_order": "none"}, "notes_on_the_results": {"notes": ["Aligned by the mean electrostatic potential, HSE06's valence-band top lies 0.06 eV below r²SCAN's, and its conduction-band bottom 0.42 eV above r²SCAN's, whose gap is 0.13 eV with the supercell's settings. Unless it is said below, a deep level stays put while those edges move, so its depth changes by that edge's shift.", "No positive state was found to be stable in the gap (though the crossing (+1/0) lies only 0.31 eV inside the valence band). At a charge of −1 the electron has a wide orbital made of the band's own states, so that electron's energy is counted from the conduction-band bottom, and moves with it from r²SCAN to HSE06.", "At a charge of 0, with one unpaired electron and 59% of the atoms' spin on one As and two Co, it has 1 As at 1.83 Å and 2 Co at 2.26 Å, where As had 2 Co at 2.33 Å and 2 As at 2.47 to 2.60 Å (of which 1 As is now 3.52 Å away), and lies 0.6 Å off the site. At a charge of −1, with two unpaired electrons and 62% of the atoms' spin on four Co and one As, it has 1 As at 1.83 Å and 2 Co at 2.27 Å, where As had 2 Co at 2.33 Å and 2 As at 2.47 to 2.60 Å (of which 1 As is now 3.46 Å away), and lies 0.6 Å off the site.", "The following capture's numbers are only for information, and aren't settled, since a carrier has a wide orbital, which so small a cell confines. At a charge of −1 the defect can capture a hole from the valence-band top, which frees 0.45 eV. The atoms then move, by 0.6 amu^½ Å in mass-weighted distance, and give 0.02 eV to phonons, so the emission peaks at 0.43 eV. They relax too little within the cell for the phonons' energy to be told from noise, but by a classical estimate the band is 0.08 eV wide at half its height at 300 K. As it came, that energy is 29 meV, for a Huang–Rhys factor of 0.8, which is only for information. The two states' parabolas cross 1.9 eV up, which is the classical barrier to capture without light. Any error in HSE06's gap passes into these energies.", "This method has missed carriers that trap themselves on low-spin Co in its oxides, so it may miss one on Co here, and a level near a band edge may in truth be deeper. At a charge of −1 the extra electrons spread widely from each of the search's usual starting structures that settled in PBEsol, whose conduction band lies too low. So four distorted starting structures were relaxed again at a k-point where that band lies 0.15 eV higher. The lowest structure that kept those electrons localised gave no such state back at the usual k-point, with its atoms held. A DX centre isn't ruled out.", "With the Fermi level at the valence-band top, the formation energy is 3.51 eV at a charge of −2 and 4.41 eV at −3. By these runs those charges are never stable, and in a larger cell the defect may not keep them.", "Each charge's spin was chosen at a k-point that splits degenerate levels, and in PBEsol unless another came close there, so a higher one may be the true one. Only the nearest neighbours are listed, so longer bonds may be left out. HSE06 may make the gap of a non-magnetic compound of Co far too wide, as it does pyrite's by over 1 eV, so levels may lie nearer one edge or both than is given. The edges' error also passes into the formation energies of charged states, and of those with a shallow or localised carrier.", "The remaining notes are on the crystal's structure and ground state.", "In r²SCAN, a gap as narrow as this crystal's is often half the real one, or less."], "on_the_method": {"known_error": "Twenty donors' levels were 0.15 eV from measured ones on average, but the seven deeper than 0.1 eV were 0.4 off and the worst 1.4; formation energies were 0.5 eV off for Schottky and Frenkel pairs, nearly all in halides, and a like calculation of neutral oxygen vacancies was 0.8 eV off."}}, "run_times": {"this_property": ["Our DFT code, r²SCAN single point (16 atoms, 32 k-points): 14 s on 4 vCPUs (Intel Xeon Platinum 8175M).", "Our DFT code, HSE06 single point with band energies, 2 runs (16 atoms, 4×4×4 k-mesh): 55 s (bands at 2 k-points) and 2.3 min (bands at 1 k-point) on 16 vCPUs.", "Our DFT code, r²SCAN single point with band energies (16 atoms, 4×4×4 k-mesh, bands at 4 k-points): 8 s on 4 vCPUs (Intel Xeon 6975P-C).", "Our DFT code, r²SCAN DFPT permittivity and Born charges with their ground state (16 atoms, 3×3×3 k-mesh): 26 min on 4 vCPUs (Intel Xeon 6975P-C).", "Our DFT code, r²SCAN DFPT Γ-point phonons with their ground state (16 atoms, 3×3×3 k-mesh): 93 min on 4 vCPUs (Intel Xeon Platinum 8124M).", "pydefect, finite-size charge corrections, 24 runs: 2 to 3 s each on 4 vCPUs, summing to 64 s.", "Its runs, timed or not, include those on the perfect crystal, and any on an element, but not those behind its hull of competing phases."]}}